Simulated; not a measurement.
{"formula": "Sr2I3Br", "space_group": "C2/m", "property": "refractive index and optical absorption", "method": {"name": "r²SCAN+rVV10 by independent particles, moved to HSE06's gap, without excitons, local fields, phonons or spin–orbit coupling", "program": "dft", "known_error": "In our tests on 54 crystals with direct gaps over 1.2 eV, it missed the refractive index measured below the gap by 3% on average, while Abbe numbers were about a quarter too high, and absorption near the edge was often only half the measured."}, "notes": ["If p, d or f levels of I form a band edge, spin–orbit coupling mixes them, which can shrink the spread between polarisations.", "The onsets rest on HSE06's gap, which is too narrow in such halides, and leave out excitons, which lower a real edge and so take back part of that error. In our tests on five, that gap lay from 1.5 eV under the measured edge of absorption to 0.3 above it.", "The remaining notes are on the crystal's structure and ground state.", "The gap of a halide in r²SCAN+rVV10 is typically 25 to 35% too narrow, by our tests.", "With spin–orbit coupling a gap in r²SCAN+rVV10 is usually too narrow, so it needn't be nearer the real one than the gap without."], "caution": "Some of these results are doubtful; see the notes after them.", "values": {"refractive_index_at_long_wavelengths": 1.88, "electronic_permittivity": 3.52, "refractive_index_at_589_nm": 1.92, "refractive_index_at_589_nm_by_polarisation": {"at 29° from c": 1.92, "along b": 1.92, "at 55° from a": 1.94}, "birefringence_at_long_wavelengths": 0.015, "birefringence_at_589_nm": 0.017, "abbe_number": 26, "onset_of_direct_absorption_at_1_per_μm_eV": 4.97, "onset_above_band_gap_eV": 0.13, "onset_of_direct_absorption_at_10_per_μm_eV": 5.44, "direct_absorption_at_589_nm_per_μm": 0, "efficiency_of_an_ideal_solar_cell_0.5_μm_thick_by_direct_absorption_percent": 0.0}, "structure": {"cell": {"a": 18.447, "b": 4.862, "c": 12.352, "beta": 116.01}, "sites": [["Sr", "4i", 0.112, 0, 0.4258], ["Sr", "4i", 0.357, 0, 0.1696], ["I", "4i", 0.1577, 0, 0.0188], ["I", "4i", 0.2796, 0, 0.3857], ["I", "4i", 0.4471, 0, 0.7732], ["Br", "4i", 0.0734, 0, 0.6546]], "relaxed_in": "r²SCAN+rVV10", "starting_structure": "a calculated one from the Alexandria database"}, "ground_state": {"method": "r²SCAN+rVV10", "program": "dft", "energy_above_hull_meV_per_atom": 25, "magnetic_order": "none"}, "notes_on_the_results": {"notes": ["Every transition is moved up by 0.56 eV, which makes the least direct gap 4.86 eV, as in HSE06. The band gap in HSE06 is 4.84 eV, and without phonons nothing is absorbed between the two.", "The transition across r²SCAN+rVV10's least direct gap, at Γ, is allowed: its Kane energy 2|p|²/m is 1.20 eV, as a mean over polarisations. Another strong transition lies only 0.14 eV higher, and isn't counted.", "Some polarisation reaches 1 per μm at 4.88 eV, and at 5.19 eV all of them do, a spread of 0.30 eV. The first polarisation lies nearly perpendicular to the bc plane and the last along b, 90° apart.", "Up to 12 eV, the mean ε₂, smoothed by 0.1 eV, has a peak of 7.0 at 7.7 eV.", "Spin–orbit coupling, which is left out, narrows the least direct gap by 0.28 eV, and may move the onsets by as much."]}, "run_times": {"this_property": ["HSE06 single point with band energies (12 atoms, 16 k-points, bands at 6 k-points): 58 s on 16 vCPUs (Intel Xeon).", "r²SCAN+rVV10 single point with independent-particle optics (12 atoms, 36 k-points, 181 bands, k·p interpolation between the k-points): 2.5 min on 4 vCPUs (Intel Xeon).", "r²SCAN+rVV10 single point with independent-particle optics (12 atoms, 36 k-points, 1 k-point for the optics, 58 empty bands): 53 s on 4 vCPUs (Intel Xeon).", "Together these used 29 vCPU-minutes."]}}